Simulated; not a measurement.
{"formula": "Ga3AlAs4", "space_group": "P-43m", "property": "a dopant's or impurity's charge states, levels and formation energy", "of": {"defect": "interstitial Si"}, "series": ["Guests between the atoms in Ga3AlAs4 (P-43m)", "Si between the atoms in different crystals"], "results": {"r²SCAN": {"method": {"name": "r²SCAN supercell at one k-point, searched from several starting structures in PBEsol, with more supplied afterwards, corrected for its size, and set against HSE06's band edges, with the energies of the states that are stable or nearly so from a larger supercell of 96 atoms at four k-points", "program": "VASP 6.6.1 for the supercells and the alignment of the band edges, and our DFT code for the host's permittivities, gap in HSE06 and competing phases, with our own scripts for the search, the relaxations and the size correction", "known_error": "As it's run here, against 10 measured levels of interstitials (all in Si or Ge), this method was 0.08 eV off on average, or 7% of the gap (18% at worst), where guessing mid-gap is 27% off. Any that it didn't find in the gap (2) count as at its edge. That passed our mark. The tests of the method as it's run here weren't blind: the calculation, and our rules for which values count, were refined after results on those cases had been seen, though nothing was fitted to them. Formation energies were checked only for 8 interstitial 3d metals in Si, and were 0.43 eV (16%) from measured ones on average, and mostly too low.", "formation_energies": "They are VASP's, all lowered by 0.01 eV, which is our DFT code's difference from it on single points at a charge of +2, each with its own elements. That is because VASP's PAW files here are lighter."}, "values": {"host_band_gap_in_HSE06_eV": 1.67, "stable_charges": [2, 0, -2], "transition_levels": [{"charges": "+2/0", "above_valence_band_eV": 0.95, "below_conduction_band_eV": 0.72}, {"charges": "0/-2", "above_valence_band_eV": 1.38, "below_conduction_band_eV": 0.29}], "formation_energy_with_fermi_level_at_valence_band_top_eV": {"+4": 2.31, "+3": 2.59, "+2": 2.31, "+1": 3.49, "0": 4.21, "-1": 5.78, "-2": 6.96}, "formation_energy_with_fermi_level_in_mid_gap_eV": 3.98, "growth_for_these_energies": {"favours_the_defect": "most", "chemical_potentials_from_elements_at_0_K_eV": {"Si": 0.0}, "in_equilibrium_with": ["elemental Si"]}}, "bader_charges": {"method": "Bader's partition of r²SCAN's density in our DFT code, on VASP's structures and spins, in units of e. They are usually much smaller than formal charges.", "by_the_cell's_charge": {"+2": {"guest": 0.96, "nearest_neighbours": [{"element": "Ga", "count": 1, "mean_charge": 0.27, "in_the_perfect_crystal": 0.77}, {"element": "As", "count": 4, "mean_charge": -1.03, "in_the_perfect_crystal": -1.1}]}, "0": {"guest": 0.28, "nearest_neighbours": [{"element": "Ga", "count": 1, "mean_charge": 0.43, "in_the_perfect_crystal": 0.77}, {"element": "Al", "count": 1, "mean_charge": 2.05, "in_the_perfect_crystal": 2.1}, {"element": "As", "count": 2, "mean_charge": -1.21, "in_the_perfect_crystal": -1.1}]}, "−2": {"guest": -0.72, "nearest_neighbours": [{"element": "Ga", "count": 3, "mean_charge": 0.54, "in_the_perfect_crystal": 0.77}, {"element": "Al", "count": 1, "mean_charge": 2.03, "in_the_perfect_crystal": 2.1}]}}}, "second_code": {"method": "Our DFT code repeated the stable states in r²SCAN as single points on VASP's structures and spins, with its own PAW files and its own energies of the elements. It then searched each for a lower electronic state, with the spin free and the atoms held. The structures, the band edges, any change in a larger supercell and any hydrogen-like estimate are taken from the first calculation, so those aren't checked.", "levels_above_valence_band": {"(+2/0)": {"VASP_eV": 0.95, "dft_eV": 0.94, "difference_as_percent_of_the_gap": -0.2}, "(0/−2)": {"VASP_eV": 1.38, "dft_eV": 1.39, "difference_as_percent_of_the_gap": 0.5}}, "formation_energy_from_the_elements_in_mid_gap": {"VASP_eV": 4.0, "dft_eV": 3.98, "difference_as_percent": -0.3}, "search_by_charge": {"+2": "It found no state more than 0.05 eV lower.", "0": "It found no state more than 0.05 eV lower.", "−2": "It found no state more than 0.05 eV lower."}}, "g0w0": {"method": "Our DFT code ran G₀W₀ from r²SCAN, without spin–orbit coupling, on the host's own cell, with a k-mesh of 3×3×3, and on the defect's closed shells, with the supercell's 48 sites and one k-point. A closed shell's quasiparticle gives the level with the atoms held, and our own code corrects that for the cell's size, taking its charge as a point. VASP's energy of the relaxation that follows is added where an electron leaves, and subtracted where one arrives. A level that takes several electrons at once is the mean of its steps. These levels weren't converged in the cell's size or checked against measurements, and a d or f level can depend strongly on the functional from which G₀W₀ starts.", "host's_gap_eV": 1.77, "levels": {"(+2/0)": {"r²SCAN's_level_as_percent_of_HSE06's_gap": 57, "G₀W₀'s_level_above_its_valence_band_eV": 1.02, "as_percent_of_its_gap": 58, "steps": [{"from_charge": 2, "to_charge": 1, "G₀W₀'s_level_with_the_atoms_held_eV": 1.63, "r²SCAN's_relaxation_energy_eV": 0.32, "change_in_a_larger_supercell_eV": -0.03, "doubt": "The guest has a host atom's site at a charge of +2 but not at +1, so this relaxation energy includes that rearrangement."}, {"from_charge": 0, "to_charge": 1, "G₀W₀'s_level_with_the_atoms_held_eV": 0.29, "r²SCAN's_relaxation_energy_eV": 0.35, "change_in_a_larger_supercell_eV": 0.12}]}}}}, "HSE06": {"method": {"name": "HSE06 supercell at one k-point, with the atoms relaxed from where r²SCAN left them after a search in PBEsol, and from the structures that were supplied afterwards, and corrected for its size, with r²SCAN's changes of energy in a larger supercell of 96 atoms at four k-points", "program": "Our DFT code, after the semilocal runs in VASP 6.6.1, with our own scripts for the search, the relaxations and the size correction", "known_error": "As it's run here, against 9 measured levels of interstitials (all in Si or Ge), this method was 0.13 eV off on average, or 12% of the gap (28% at worst), where guessing mid-gap is 26% off. Any that it didn't find in the gap (2) count as at its edge. That missed our pass mark, since it lacked over a fifth of the levels. It gave no value for 1 more. The tests of the method as it's run here weren't blind: the calculation, and our rules for which values count, were refined after results on those cases had been seen, though nothing was fitted to them."}, "values": {"host_band_gap_eV": 1.67, "stable_charges": [4, 2, 0, -2], "transition_levels": [{"charges": "+4/+2", "above_valence_band_eV": 0.05, "below_conduction_band_eV": 1.63}, {"charges": "+2/0", "above_valence_band_eV": 0.99, "below_conduction_band_eV": 0.68}, {"charges": "0/-2", "above_valence_band_eV": 1.43, "below_conduction_band_eV": 0.24}]}}, "DD-RSH-CAM": {"method": {"name": "DD-RSH-CAM supercell at one k-point, with the atoms relaxed from where r²SCAN left them after a search in PBEsol, and from the structures that were supplied afterwards, and corrected for its size, with r²SCAN's changes of energy in a larger supercell of 96 atoms at four k-points", "program": "Our DFT code, after the semilocal runs in VASP 6.6.1, with our own scripts for the search, the relaxations and the size correction", "known_error": "As it's run here, against 9 measured levels of interstitials (all in Si or Ge), this method was 0.23 eV off on average, or 20% of the gap (54% at worst), and mostly too high, where guessing mid-gap is 26% off. Any that it didn't find in the gap (2) count as at its edge. That missed our pass mark, since it lacked over a fifth of the levels. It gave no value for 1 more. The tests of the method as it's run here weren't blind: the calculation, and our rules for which values count, were refined after results on those cases had been seen, though nothing was fitted to them."}, "values": {"host_band_gap_eV": 1.89, "stable_charges": [4, 2, 0, -2], "transition_levels": [{"charges": "+4/+2", "above_valence_band_eV": 0.1, "below_conduction_band_eV": 1.8}, {"charges": "+2/0", "above_valence_band_eV": 1.09, "below_conduction_band_eV": 0.8}, {"charges": "0/-2", "above_valence_band_eV": 1.48, "below_conduction_band_eV": 0.41}]}}}, "formation_energy_from_the_elements_in_mid_gap": {"about": "The guest comes from its element at 0 K, and any atom that it replaces returns to its own, so no compound limits their chemical potentials. The Fermi level is in the middle of HSE06's gap, and each method has its own lowest charge there. The elements have r²SCAN's structures and magnetic orders in each method, but for weak moments and moves worth under 0.05 eV, and any change that r²SCAN found in a larger supercell is added in each. Unless it's noted otherwise, the r²SCAN and rev-vdW-DF2 values are VASP's, shifted by our DFT code's difference from it on single points in r²SCAN. The HSE06 value comes from the same code and supercells as its levels, with no dispersion forces. The rev-vdW-DF2 value comes from single points in VASP on r²SCAN's structures and spins, at each charge within 0.5 eV of the lowest in r²SCAN. HSE06's and rev-vdW-DF2's formation energies haven't been checked against measurements.", "r²SCAN": {"program": "VASP, shifted towards our DFT code", "charge": 2, "energy_eV": 3.98}, "HSE06": {"program": "our DFT code", "charge": 2, "energy_eV": 3.88, "by_charge_with_fermi_level_at_valence_band_top_eV": {"+4": 2.12, "+2": 2.21, "0": 4.19, "−2": 7.05}}, "rev-vdW-DF2": {"program": "VASP, shifted towards our DFT code", "charge": 2, "energy_eV": 3.48}, "agreement": {"on_the_sign": "they agree", "spread_eV": 0.5, "spread_as_percent_of_the_mean_size": 13}}, "explaining_quantities": {"about": "These are for the first supercell, and the charges that came out stable, except those whose energy is only an estimate. Each functional relaxes from the last one's structure, and stops once it's predicted to gain under 8 meV more (16 in r²SCAN, after its first step), so distances may be a few hundredths of an Å off its own minimum, or still the last one's. One k-point can split bonds that should be equal, by as much as 6% for a soft centre in a narrow gap, and so a splitting of that size doesn't show a real distortion. A guest's move off its site may be false too. Orbitals are Kohn–Sham ones at the supercell's one k-point, which misses the band edges, and count from that functional's own valence-band top with no correction for the cell's charge, so they aren't transition levels. The nearest atoms needn't all be bonded.", "host_band_edges_on_r²SCAN's_structure_with_the_mean_potentials_aligned": {"r²SCAN": {"valence_band_top_eV": 0.0, "conduction_band_bottom_eV": 1.28}, "HSE06": {"valence_band_top_eV": -0.18, "conduction_band_bottom_eV": 1.49}}, "host_static_permittivity_in_r²SCAN_principal_values": [12.6, 12.6, 12.6], "r²SCAN": {"moments_and_shares": "within VASP's atomic spheres", "by_charge": {"+2": {"no_atom_moved_in_this_functional": true, "nearest_atoms_Å": {"As": [2.4, 2.45, 2.45, 2.46], "Ga": [2.62]}, "largest_move_of_a_host_atom_Å": 2.56, "the_cell's_moment_μB": 0, "highest_filled_orbital": {"eV": -0.14, "percent_on_the_guest": 2}, "lowest_empty_orbital": {"eV": 1.63, "percent_on_the_guest": 12}}, "0": {"nearest_atoms_Å": {"Ga": [2.26], "As": [2.36, 2.4], "Al": [2.68]}, "largest_move_of_a_host_atom_Å": 0.99, "the_cell's_moment_μB": 0, "highest_filled_orbital": {"eV": 0.28, "percent_on_the_guest": 15}, "lowest_empty_orbital": {"eV": 1.69, "percent_on_the_guest": 1}}, "-2": {"nearest_atoms_Å": {"Ga": [2.35, 2.4, 2.4], "Al": [2.42], "As": [2.91]}, "largest_move_of_a_host_atom_Å": 2.78, "the_cell's_moment_μB": 0, "highest_filled_orbital": {"eV": 0.49, "percent_on_the_guest": 1}, "lowest_empty_orbital": {"eV": 1.92, "percent_on_the_guest": 1}}}}, "HSE06": {"moments_and_shares": "Hirshfeld's and Voronoi's, in our DFT code", "by_charge": {"+4": {"nearest_atoms_Å": {"As": [2.36, 2.38, 2.42, 2.43]}, "largest_move_of_a_host_atom_Å": 2.92, "the_cell's_moment_μB": 0, "highest_filled_orbital": {"eV": -0.83, "percent_on_the_guest": 1}, "lowest_empty_orbital": {"eV": 1.17, "percent_on_the_guest": 3}}, "+2": {"nearest_atoms_Å": {"As": [2.39, 2.44, 2.44, 2.45], "Ga": [2.63]}, "largest_move_of_a_host_atom_Å": 2.56, "the_cell's_moment_μB": 0, "highest_filled_orbital": {"eV": -0.09, "percent_on_the_guest": 3}, "lowest_empty_orbital": {"eV": 2.01, "percent_on_the_guest": 9}}, "0": {"nearest_atoms_Å": {"Ga": [2.27], "As": [2.37, 2.39], "Al": [2.67]}, "largest_move_of_a_host_atom_Å": 0.99, "the_cell's_moment_μB": 0, "highest_filled_orbital": {"eV": 0.26, "percent_on_the_guest": 17}, "lowest_empty_orbital": {"eV": 2.03, "percent_on_the_guest": 2}}, "-2": {"nearest_atoms_Å": {"Ga": [2.35, 2.4, 2.41], "Al": [2.42], "As": [2.91]}, "largest_move_of_a_host_atom_Å": 2.78, "the_cell's_moment_μB": 0, "highest_filled_orbital": {"eV": 0.48, "percent_on_the_guest": 2}, "lowest_empty_orbital": {"eV": 2.26, "percent_on_the_guest": 2}}}}, "DD-RSH-CAM": {"moments_and_shares": "Hirshfeld's and Voronoi's, in our DFT code", "by_charge": {"+4": {"nearest_atoms_Å": {"As": [2.36, 2.37, 2.42, 2.42]}, "largest_move_of_a_host_atom_Å": 2.92, "the_cell's_moment_μB": 0, "highest_filled_orbital": {"eV": -0.82, "percent_on_the_guest": 1}, "lowest_empty_orbital": {"eV": 1.22, "percent_on_the_guest": 3}}, "+2": {"nearest_atoms_Å": {"As": [2.39, 2.44, 2.44, 2.45], "Ga": [2.64]}, "largest_move_of_a_host_atom_Å": 2.56, "the_cell's_moment_μB": 0, "highest_filled_orbital": {"eV": -0.02, "percent_on_the_guest": 4}, "lowest_empty_orbital": {"eV": 2.05, "percent_on_the_guest": 8}}, "0": {"nearest_atoms_Å": {"Ga": [2.28], "As": [2.37, 2.39], "Al": [2.67]}, "largest_move_of_a_host_atom_Å": 0.99, "the_cell's_moment_μB": 0, "highest_filled_orbital": {"eV": 0.32, "percent_on_the_guest": 17}, "lowest_empty_orbital": {"eV": 2.08, "percent_on_the_guest": 2}}, "-2": {"nearest_atoms_Å": {"Ga": [2.36, 2.4, 2.41], "Al": [2.42], "As": [2.91]}, "largest_move_of_a_host_atom_Å": 2.78, "the_cell's_moment_μB": 0, "highest_filled_orbital": {"eV": 0.49, "percent_on_the_guest": 2}, "lowest_empty_orbital": {"eV": 2.31, "percent_on_the_guest": 2}}}}}, "structure": {"host": {"relaxed_in": "r²SCAN", "relaxed_by": "our DFT code", "cell": {"a": 5.671}, "sites": [["Ga", "3c", 0, 0.5, 0.5], ["Al", "1a", 0, 0, 0], ["As", "4e", 0.2498, 0.2498, 0.2498]], "starting_structure": "an ordered model of a disordered alloy, made by putting other elements into a structure from the Materials Project or the Crystallography Open Database and relaxing it with the learned potential PET-OMat"}, "defect_in_r²SCAN": {"supercell_vectors_Å": [[-5.671, -5.671, 5.671], [-5.671, 5.671, 5.671], [-5.671, 0.0, -11.342]], "the_16_nearest_atoms_from_the_guest_by_charge_Å": {"+2": [["As", -1.37, 1.4, -1.38], ["As", -1.39, -1.42, 1.43], ["As", 1.4, -1.43, -1.41], ["As", 1.42, 1.4, 1.44], ["Ga", 1.48, -1.47, 1.59], ["Ga", -2.79, -0.04, -2.81], ["Al", -2.81, 2.82, 0.05], ["Ga", 0.05, 2.82, -2.81], ["Ga", 2.84, -0.03, -2.83], ["Al", -2.81, -2.87, -0.01], ["Al", 2.86, 2.83, 0.03], ["Ga", -2.83, 0.0, 2.87], ["Ga", -0.03, -2.89, -2.82], ["Ga", 0.0, 2.83, 2.89], ["Al", 2.92, -2.92, -0.01], ["Ga", -0.08, -3.03, 3.0]], "0": [["Ga", -0.7, 2.07, -0.57], ["As", 0.8, -0.67, -2.12], ["As", -2.18, -0.58, 0.85], ["Al", 1.72, 0.89, 1.85], ["Ga", 2.27, -1.96, -0.64], ["Ga", -0.8, -1.92, 2.38], ["As", 0.8, 3.06, 1.0], ["As", 0.69, -3.19, 0.84], ["As", 3.52, -0.41, 0.8], ["As", 0.67, -0.42, 3.65], ["Ga", -0.78, -1.88, -3.5], ["Al", 1.99, 1.09, -3.39], ["Ga", -3.63, -1.87, -0.63], ["As", -2.3, 2.78, -2.14], ["Al", -3.48, 1.1, 2.14], ["As", -2.18, -3.24, -2.04]], "-2": [["Ga", 1.4, -1.34, 1.33], ["Ga", 1.23, 1.46, -1.45], ["Ga", -1.26, -1.62, -1.25], ["Al", -1.44, 1.5, 1.25], ["As", -2.05, 0.47, -2.0], ["As", -0.04, -2.8, 2.71], ["As", 2.75, 0.09, 2.79], ["As", -2.88, 0.11, 2.66], ["As", 2.77, 0.12, -2.84], ["As", 2.82, -2.8, -0.07], ["As", 2.75, 2.9, -0.13], ["As", -0.08, 2.93, 2.73], ["As", -0.02, -2.84, -2.95], ["As", -2.94, -2.87, -0.04], ["As", -0.04, 2.97, -2.97], ["As", -2.92, 3.03, -0.01]]}}}, "notes": {"on all the methods": ["Charges from +4 to −2 were calculated, in a supercell of 48 atoms whose images lie 9.8 Å apart. There, at one mean-value k-point, away from Γ, VASP relaxed 254 defect structures with PBEsol, and then, with r²SCAN, the best at each charge that the defect held. A relaxation stops, often at its first step in the second functional, once it is predicted to gain under 4 meV more in the first or 8 meV in the second (16 after its first step), and that gain is counted. One that runs out of steps may have up to 50 meV left. The size correction (after Kumagai and Oba) uses a static permittivity of 12.6. Of the structures in PBEsol, 168 began from random places, at charges of +4, +3, +2, +1, 0, −1 and −2. An earlier best structure at each such charge was also relaxed further in PBEsol, towards a tolerance of 0.2 meV. Where PBEsol left other forms near the best there, the lowest few were relaxed in r²SCAN too. Last, 15 in PBEsol began from the best structure of a nearby charge. That stage, with its finds carried to nearby charges, lowered the first supercell's own state by 0.07 eV at 0. Since the first supercell's size can decide between close structures, six more of them, at charges of 0, −1 and −2, were relaxed in r²SCAN in a larger one too. No clearly lower state came of that. After all that, two more structures were supplied, since other runs of ours suggested a lower state or a further stable charge. At −2 there was one that we had reached by relaxations, at this charge or others, from a starting structure with the guest in a host atom's place and that atom beside it. At +2 there was one that we had reached by relaxations, at this charge or others, from a structure that our searches by DFT had found for another guest in this crystal. Each was relaxed in r²SCAN in the first supercell and, if it was sound there, in the larger one, which decides. That lowered r²SCAN's own state by 0.19 eV at +2 and 0.38 eV at −2. Each form that we had reached so was also tried in PBEsol at any nearby charge where it seemed promising, and only the best were supplied.", "But for what was supplied, only its likeliest places and some random ones were calculated, so a lower one may have been missed.", "A guest that takes a host atom's site, and leaves that atom between the others, can count as this defect too, but the search often misses such forms. The values aren't compared with those of the two as separate defects, which may cost less.", "At a charge of +2 it has in effect taken one Ga's site in the first supercell, so the atom without a site is the host's.", "At a charge of −2 it has in effect taken one As's site in the first supercell, so the atom without a site is the host's.", "Only the nearest neighbours are listed, so longer bonds may be left out.", "Every value leaves out spin–orbit coupling, which in r²SCAN narrows the host's gap by 0.10 eV (8%).", "The host was relaxed with its symmetry kept. On a coarser k-mesh that both codes took, VASP's gap with the supercell's PAW files differs from our DFT code's in HSE06 by −0.017 eV (−1.0%), and in DD-RSH-CAM by −0.084 eV (−4.5%). The conduction-band bottom is set by our DFT code's gap, so depths below it from VASP's cells would change by as much against VASP's own.", "DD-RSH-CAM's share of exact exchange comes from the electronic permittivity in r²SCAN, and wasn't made self-consistent. Fitted to the screening in the random-phase approximation on r²SCAN's bands, its inverse range is 1.20 Å⁻¹.", "The search can still miss a lower structure. In 91 settled defects of a random sample, twelve further random starting structures at each charge that they held lowered the least energy at some Fermi level by over 0.1 eV in 11, in r²SCAN's first supercell. The median of those falls was 0.4 eV (17% of the gap), and the largest 1.9 eV. Counting unstable charges too, 27 of 424 states fell by over 0.1 eV. This record's search had one more round than was tested there, and how often that still misses a structure wasn't measured.", "At a charge of 0, the search's last stage replaced its earlier state, for a gain of under 0.5 eV. That earlier state could still be the lower in a larger supercell or a hybrid.", "To scale any error here, 0.1 eV is 6% of this crystal's gap in HSE06. The tests and other runs of ours that the methods' notes cite mostly used earlier builds of the programs."], "on r²SCAN": ["Aligned by the mean electrostatic potential, HSE06's valence-band top lies 0.18 eV below r²SCAN's, and its conduction-band bottom 0.21 eV above r²SCAN's, whose gap is 1.28 eV with the supercell's settings. Unless it is said below, a deep level stays put while those edges move, so its depth changes by that edge's shift.", "With r²SCAN, VASP also relaxed the states that are stable or nearly so in a larger supercell, of 96 atoms whose images lie 13.9 Å apart, and corrected them likewise. That changed their energies by 0.00 eV at +4, 0.00 eV at +3, −0.08 eV at +2, −0.11 eV at +1, +0.02 eV at 0, −0.05 eV at −1 and +0.13 eV at −2. In that cell they and the perfect crystal were last relaxed with four k-points in place of one, which by itself changed their energies by up to 0.23 eV. The results include those changes, while the structures and the relaxation that follows a capture are the first cell's. Any other charge takes the change of the nearest one that was repeated. Counting from the valence-band top, the first cell alone gave (+4/+2) at 0.04 eV; (+2/0) at 0.90 eV; (0/−2) at 1.32 eV.", "The level (+2/0) takes more than one electron at once (negative U), and there the charge +1 lies 0.23 eV higher. The level (0/−2) takes more than one electron at once (negative U), and there the charge −1 lies 0.19 eV higher.", "At a charge of +2, it has 4 As at 2.40 to 2.46 Å and 1 Ga at 2.62 Å, and one Ga atom has moved 2.6 Å away from it. At a charge of 0, it has 1 Ga at 2.26 Å, 2 As at 2.36 to 2.40 Å and 1 Al at 2.68 Å, and one Ga atom has moved 1.0 Å away from it. At a charge of −2, it has 3 Ga at 2.35 to 2.40 Å and 1 Al at 2.42 Å, and one As atom has moved 2.8 Å away from it, and two As have formed a bond of 2.51 Å.", "At a charge of +4 it or the atoms near it can rearrange, but the best such structure that was found misses being stable by 0.00 eV where it comes nearest: it has 4 As at 2.37 to 2.44 Å, and one Al atom has moved 2.9 Å away from it.", "At a charge of +1 the defect can capture an electron from the conduction-band bottom, which frees 0.95 eV. The atoms then move, by 8.5 amu^½ Å in mass-weighted distance, and give 0.90 eV to phonons. Of that relaxation, 0.02 eV is the correction for the cell's size, mostly for the ions' polarisation beyond it. The motion and its forces are only those within the cell. By the forces that set off that motion, the phonons' mean energy is 14 meV. Any error in HSE06's gap passes into these energies. This capture is at the level (+1/0), 0.72 eV above the valence-band top and 0.95 eV below the conduction-band bottom. That isn't among the levels above, since the state at a charge of +1 misses being stable by 0.23 eV where it comes nearest. In that state, with one unpaired electron and 54% of the atoms' spin on one Si, one Ga and one As, it has 3 As at 2.44 to 2.76 Å, 3 Ga at 2.47 to 2.77 Å and 1 Al at 2.72 Å. In our tests of an earlier version of this method in GaN, emission peaks were 0.15 to 0.9 eV too low, or 4 to 26% of its gap. In r²SCAN a larger supercell with four k-points makes the relaxation energy 39% lower. If the defect's level is nearly degenerate, those four can hide a real Jahn–Teller distortion, and that cell's value may itself be too low. Neither cell's value is known to be right. This capture's own is the first cell's, so it and the distance, Huang–Rhys factor, barrier and emission that go with it can't be trusted. The zero-phonon line doesn't depend on it.", "That near the conduction-band bottom, and at so high a charge, (0/−2) may not lie in the gap at all, given the error of the correction for the cell's size.", "The size correction reaches 2.6 eV in the first supercell, so the energy at a charge of +4 and +3 is less sure.", "The chemical potentials rest on energies at 0 K in r²SCAN, by our DFT code, of the elements, the host and any competing phases, each relaxed within its symmetry and searched for lower magnetic states in small cells. Those phases were picked from lists of known and predicted crystals by earlier calculations and learned potentials' estimates, so one may have been missed. Unmeasured cells that seem to be only the host with a little of the guest weren't counted."], "on HSE06": ["Our DFT code then relaxed the perfect cell and nine of the defect's structures in HSE06, on the same lattice. The perfect cell's atoms hardly moved. The valence-band top and the gap of 1.67 eV are HSE06's by our DFT code for the crystal's own cell, whose atoms were relaxed likewise, but on a k-mesh and with its symmetry kept. That hardly changed the gap.", "At each structure's end our DFT code searched for a lower electronic state, with the net spin free. The atoms were held in that search, so it can miss a state that is lower only once they have moved. For the states that count it found none more than 0.03 eV lower.", "Last, this hybrid relaxed the defect straight from each supplied structure. At +2 and −2 that gave the state that counts, whose gain on relaxing is from there.", "With r²SCAN, VASP also relaxed the states that are stable or nearly so in a larger supercell, of 96 atoms whose images lie 13.9 Å apart, and corrected them likewise. That changed their energies by 0.00 eV at +4, 0.00 eV at +3, −0.08 eV at +2, −0.11 eV at +1, +0.02 eV at 0, −0.05 eV at −1 and +0.13 eV at −2. In that cell they and the perfect crystal were last relaxed with four k-points in place of one, which by itself changed their energies by up to 0.23 eV. HSE06 wasn't run in that cell, and its energies at those charges are given the same changes. Any other charge takes the change of the nearest one that was repeated.", "As the Fermi level rises through the gap, the defect's charge goes from +4 to +2, then 0, then −2. (+4/+2) lies 0.05 eV above the valence-band top and 1.63 eV below the conduction-band bottom. It takes more than one electron at once (negative U), and there the charge +3 lies 0.26 eV higher. (+2/0) lies 0.99 eV above the valence-band top and 0.68 eV below the conduction-band bottom. It takes more than one electron at once (negative U), and there the charge +1 lies 0.24 eV higher. (0/−2) lies 1.43 eV above the valence-band top and 0.24 eV below the conduction-band bottom. It takes more than one electron at once (negative U), and there the charge −1 lies 0.24 eV higher.", "Counting from the valence-band top, the study from r²SCAN's energies, in the same gap, has (+2/0) at 0.95 eV; (0/−2) at 1.38 eV.", "At a charge of +2, it has 4 As at 2.39 to 2.45 Å and 1 Ga at 2.63 Å, and one Ga atom has moved 2.6 Å away from it. At a charge of +4, it has 4 As at 2.36 to 2.43 Å, and one Al atom has moved 2.9 Å away from it. At a charge of 0, it has 1 Ga at 2.27 Å, 2 As at 2.37 to 2.39 Å and 1 Al at 2.67 Å, and one Ga atom has moved 1.0 Å away from it. At a charge of −2, it has 3 Ga at 2.35 to 2.41 Å and 1 Al at 2.42 Å, and one As atom has moved 2.8 Å away from it, and two As have formed a bond of 2.50 Å.", "The defect's own relaxation in HSE06 gained 0.01 eV at +4, 0.01 eV at +3, 0.01 eV at +2, 0.01 eV at +1, 0.01 eV at 0, 0.01 eV at −1 and 0.01 eV at −2.", "The following capture's numbers are only for information, and aren't settled, since one of its two states isn't counted as stable. At a charge of +1 the defect can capture an electron from the conduction-band bottom, which frees 0.92 eV. The atoms then move, by 8.3 amu^½ Å in mass-weighted distance, and give 0.87 eV to phonons, so the emission peaks at 0.05 eV. Of that relaxation, 0.03 eV is the correction for the cell's size, mostly for the ions' polarisation beyond it. The motion and its forces are only those within the cell. By the forces that set off that motion, the phonons' mean energy is 14 meV, and so the Huang–Rhys factor is 64. That makes the band 0.26 eV wide at half its height in the cold, and 0.51 eV at 300 K. The two states' parabolas cross 0.00 eV up, which is the classical barrier to capture without light. Any error in HSE06's gap passes into these energies. This capture is at the level (+1/0), 0.75 eV above the valence-band top and 0.92 eV below the conduction-band bottom. That isn't among the levels above, since the state at a charge of +1 misses being stable by 0.24 eV where it comes nearest. In that state, with one unpaired electron and 35% of the atoms' spin on one Si and one As, it has 3 As at 2.42 to 2.77 Å, 3 Ga at 2.47 to 2.77 Å and 1 Al at 2.73 Å.", "That near the valence-band top, and at so high a charge, (+4/+2) may not lie in the gap at all, given the error of the correction for the cell's size. That near the conduction-band bottom, and at so high a charge, (0/−2) may not lie in the gap at all, given the error of the correction for the cell's size.", "At a charge of +4 it has in effect taken one Al's site in the first supercell, so the atom without a site is the host's."], "on DD-RSH-CAM": ["Our DFT code then relaxed the perfect cell and nine of the defect's structures in DD-RSH-CAM, on the same lattice. The perfect cell's atoms moved by up to 0.01 Å, which gained 0.01 eV, and the defect's structures were given the same moves beforehand. The valence-band top and the gap of 1.89 eV are DD-RSH-CAM's by our DFT code for the crystal's own cell, whose atoms were relaxed likewise, but on a k-mesh and with its symmetry kept. That widened the gap by 0.01 eV. DD-RSH-CAM's share of exact exchange falls from 100% at short range to 9% at long range, which is the inverse of the crystal's electronic permittivity, and is half way between at 0.4 Å.", "At each structure's end our DFT code searched for a lower electronic state, with the net spin free. The atoms were held in that search, so it can miss a state that is lower only once they have moved. For the states that count it found none more than 0.03 eV lower.", "Last, this hybrid relaxed the defect straight from each supplied structure. At +2 and −2 that gave the state that counts, whose gain on relaxing is from there.", "With r²SCAN, VASP also relaxed the states that are stable or nearly so in a larger supercell, of 96 atoms whose images lie 13.9 Å apart, and corrected them likewise. That changed their energies by 0.00 eV at +4, 0.00 eV at +3, −0.08 eV at +2, −0.11 eV at +1, +0.02 eV at 0, −0.05 eV at −1 and +0.13 eV at −2. In that cell they and the perfect crystal were last relaxed with four k-points in place of one, which by itself changed their energies by up to 0.23 eV. DD-RSH-CAM wasn't run in that cell, and its energies at those charges are given the same changes. Any other charge takes the change of the nearest one that was repeated.", "As the Fermi level rises through the gap, the defect's charge goes from +4 to +2, then 0, then −2. (+4/+2) lies 0.10 eV above the valence-band top and 1.80 eV below the conduction-band bottom. It takes more than one electron at once (negative U), and there the charge +3 lies 0.22 eV higher. (+2/0) lies 1.09 eV above the valence-band top and 0.80 eV below the conduction-band bottom. It takes more than one electron at once (negative U), and there the charge +1 lies 0.17 eV higher. (0/−2) lies 1.48 eV above the valence-band top and 0.41 eV below the conduction-band bottom. It takes more than one electron at once (negative U), and there the charge −1 lies 0.22 eV higher.", "Counting from the valence-band top, the study from r²SCAN's energies, in HSE06's gap of 1.7 eV, has (+2/0) at 0.95 eV; (0/−2) at 1.38 eV. That puts (+2/0) 0.73 eV and (0/−2) 0.29 eV below HSE06's conduction-band bottom.", "At a charge of +2, it has 4 As at 2.39 to 2.45 Å and 1 Ga at 2.64 Å, and one Ga atom has moved 2.6 Å away from it. At a charge of +4, it has 4 As at 2.36 to 2.42 Å, and one Al atom has moved 2.9 Å away from it. At a charge of 0, it has 1 Ga at 2.28 Å, 2 As at 2.37 to 2.39 Å and 1 Al at 2.67 Å, and one Ga atom has moved 1.0 Å away from it. At a charge of −2, it has 3 Ga at 2.36 to 2.41 Å and 1 Al at 2.42 Å, and one As atom has moved 2.8 Å away from it, and two As have formed a bond of 2.51 Å.", "The defect's own relaxation in DD-RSH-CAM gained 0.01 eV at +4, 0.01 eV at +3, 0.02 eV at +2, 0.01 eV at +1, 0.02 eV at 0, 0.01 eV at −1 and 0.01 eV at −2.", "The following capture's numbers are only for information, and aren't settled, since one of its two states isn't counted as stable. At a charge of +1 the defect can capture an electron from the conduction-band bottom, which frees 0.97 eV. The atoms then move, by 8.3 amu^½ Å in mass-weighted distance, and give 0.75 eV to phonons, so the emission peaks at 0.22 eV. Of that relaxation, 0.03 eV is the correction for the cell's size, mostly for the ions' polarisation beyond it. The motion and its forces are only those within the cell. By the forces that set off that motion, the phonons' mean energy is 13 meV, and so the Huang–Rhys factor is 59. That makes the band 0.23 eV wide at half its height in the cold, and 0.47 eV at 300 K. The two states' parabolas cross 0.02 eV up, which is the classical barrier to capture without light. Any error in DD-RSH-CAM's gap passes into these energies. This capture is at the level (+1/0), 0.92 eV above the valence-band top and 0.97 eV below the conduction-band bottom. That isn't among the levels above, since the state at a charge of +1 misses being stable by 0.17 eV where it comes nearest. In that state, with one unpaired electron and 34% of the atoms' spin on one Si and one As, it has 3 As at 2.43 to 2.77 Å, 3 Ga at 2.48 to 2.77 Å and 1 Al at 2.73 Å.", "That near the valence-band top, and at so high a charge, (+4/+2) may not lie in the gap at all, given the error of the correction for the cell's size.", "At a charge of +4 it has in effect taken one Al's site in the first supercell, so the atom without a site is the host's."]}, "run_times": ["HSE06 single point, with a search for lower states, in our DFT code, 2 runs (48 to 49 atoms): 113 to 298 s each on 8 vCPUs (AMD EPYC, Intel Xeon).", "HSE06 relaxation, with a search for lower states, in our DFT code, 9 runs (48 to 49 atoms): 70 to 886 s each on 8 vCPUs (AMD EPYC, Intel Xeon).", "HSE06 band edges of the host in our DFT code (8 atoms): 5 s on 16 vCPUs (AMD EPYC).", "HSE06 relaxation of the host's own cell in our DFT code (8 atoms): 14 s on 8 vCPUs (AMD EPYC).", "HSE06 band edges of the host in our DFT code (8 atoms): 12 s on 8 vCPUs (AMD EPYC).", "DD-RSH-CAM single point, with a search for lower states, in our DFT code, 2 runs (48 to 49 atoms): 83 to 141 s each on 8 vCPUs (AMD EPYC).", "DD-RSH-CAM relaxation, with a search for lower states, in our DFT code, 9 runs (48 to 49 atoms): 105 to 872 s each on 8 vCPUs (AMD EPYC, Intel Xeon).", "DD-RSH-CAM band edges of the host in our DFT code (8 atoms): 8 s on 16 vCPUs (AMD EPYC).", "DD-RSH-CAM relaxation of the host's own cell in our DFT code (8 atoms): 29 s on 8 vCPUs (Intel Xeon).", "DD-RSH-CAM band edges of the host in our DFT code (8 atoms): 76 s on 8 vCPUs (Intel Xeon).", "HSE06 relaxation, with a search for lower states, in our DFT code, 2 runs (49 atoms): 13 s each on one H100.", "DD-RSH-CAM relaxation, with a search for lower states, in our DFT code, 2 runs (49 atoms): 18 to 20 s each on one H100.", "HSE06 single point of a reference in our DFT code (2 atoms): 7 s on 8 vCPUs (AMD EPYC).", "r²SCAN single point, with a search for lower states, in our DFT code, 4 runs (48 to 49 atoms): 27 to 64 s each on 8 vCPUs (AMD EPYC, AMD EPYC 9755).", "r²SCAN single point of a reference in our DFT code (2 atoms): 2 s on 8 vCPUs (AMD EPYC).", "G₀W₀ of the host in our DFT code (8 atoms): 9 s on 16 vCPUs (AMD EPYC).", "G₀W₀ of a doped supercell in our DFT code, 2 runs (49 atoms): 62 to 72 s each on 16 vCPUs (AMD EPYC, AMD EPYC 9755)."]}